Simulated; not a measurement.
{"formula": "Na3PS4", "space_group": "P-42_1c", "property": "Seebeck coefficient against doping and temperature", "of": {"carriers": "electrons"}, "method": {"name": "Boltzmann equation at a constant relaxation time, on HSE06's bands with spin–orbit coupling, as our own script fitted them to its levels and r²SCAN's", "program": "The DFT code and BoltzTraP2 26.3.1", "known_error": "In our only tests with gaps over 1 eV in r²SCAN, on three oxides and TiCoSb, whose gaps reach 2.2 eV, it fell short of all 14 measured coefficients, typically by a third."}, "notes": ["BoltzTraP2 interpolated the bands from 61 k-points that symmetry leaves distinct, and misses further points near the edges by about 3 meV.", "Each mass is that of one parabolic band with as many electrons and the same conductivity or Seebeck coefficient.", "The values without an axis are for grains of all orientations side by side.", "While one sign of carrier conducts, the coefficient depends on how the relaxation time changes with energy, and not on its length. The second set of values has scattering in proportion to the density of states, which in doped crystals missed measurements by more, nearly always falling short, and sometimes had the wrong sign.", "The highest power factor is sought among the dopings of 10¹⁷ to 10²¹ per cm³ that give the coefficient the carriers' own sign, and leave the Fermi level within 0.5 eV of the gap.", "Doping only moves the Fermi level in the static crystal's bands, which is crude at 10²¹ per cm³. Phonon drag and polarons are left out, and whether the crystal can be so doped or so heated isn't calculated.", "The remaining notes are on the crystal's structure and ground state.", "The gap in r²SCAN is typically 20 to 30% too narrow, by our tests."], "caution": "Some of these results are doubtful; see the notes after them.", "values": {"net_doping_per_cm3": [1e+18, 1e+19, 1e+20, 1e+21], "seebeck_coefficient_microvolt_per_K": {"300 K": [-426, -234, -80, null], "600 K": [-516, -320, -141, -44], "900 K": [-571, -374, -187, -66]}, "seebeck_coefficient_with_scattering_by_density_of_states_microvolt_per_K": {"300 K": [-376, -189, -51, null], "600 K": [-466, -270, -99, -1], "900 K": [-516, -319, -135, -4]}, "seebeck_coefficient_by_axis_microvolt_per_K": {"a": {"300 K": [-426, -234, -80, null], "600 K": [-516, -320, -141, -45], "900 K": [-571, -374, -187, -67]}, "c": {"300 K": [-426, -234, -80, null], "600 K": [-516, -320, -141, -43], "900 K": [-570, -373, -187, -65]}}, "conductivity_over_relaxation_time_1e18_per_ohm_m_s": {"300 K": [0.046, 0.46, 4.4, null], "600 K": [0.044, 0.44, 4.3, 32], "900 K": [0.042, 0.42, 4.1, 30]}, "conductivity_over_relaxation_time_by_axis_1e18_per_ohm_m_s": {"a": {"300 K": [0.046, 0.45, 4.3, null], "600 K": [0.044, 0.44, 4.2, 31], "900 K": [0.042, 0.41, 4.0, 30]}, "c": {"300 K": [0.048, 0.48, 4.6, null], "600 K": [0.046, 0.46, 4.4, 32], "900 K": [0.044, 0.43, 4.2, 31]}}, "fermi_level_above_the_conduction_band_bottom_eV": {"300 K": [-0.06, 0.0, 0.12, null], "600 K": [-0.18, -0.06, 0.11, 0.5], "900 K": [-0.32, -0.14, 0.07, 0.47]}, "conductivity_mass_in_electron_masses": {"300 K": [0.61, 0.61, 0.64, null], "600 K": [0.63, 0.64, 0.66, 0.89], "900 K": [0.67, 0.67, 0.69, 0.94]}, "seebeck_mass_in_electron_masses": {"300 K": [0.59, 0.59, 0.6, null], "600 K": [0.6, 0.6, 0.6, 0.74], "900 K": [0.61, 0.61, 0.62, 0.75]}, "highest_power_factor_over_relaxation_time_1e10_W_per_m_K2_s": {"300 K": 3.2, "600 K": 8.5, "900 K": 15}, "doping_at_that_power_factor_per_cm3": {"300 K": 4e+19, "600 K": 1e+20, "900 K": 2e+20}, "seebeck_coefficient_at_that_power_factor_microvolt_per_K": {"300 K": -137, "600 K": -136, "900 K": -137}, "gap_of_these_bands_eV": 3.36}, "structure": {"cell": {"a": 6.925, "c": 7.114}, "sites": [["Na", "2a", 0, 0, 0], ["Na", "4d", 0, 0.5, 0.0844], ["P", "2b", 0, 0, 0.5], ["S", "8e", 0.151, 0.1914, 0.3349]], "relaxed_in": "r²SCAN", "starting_structure": "a measured one from the Crystallography Open Database"}, "ground_state": {"method": "r²SCAN", "program": "dft", "energy_above_hull_meV_per_atom": 0, "magnetic_order": "none"}, "notes_on_the_results": {"notes": ["The bands are r²SCAN's, corrected by a fit to HSE06's own levels at 36 k-points. Near the edges the fit misses a point that is left out of it by about 1 meV, on average.", "The bands have a gap of 3.36 eV, against a gap of 2.66 eV in r²SCAN with spin–orbit coupling.", "Within 0.3 eV of their bottom, the conduction bands have minima at Γ (one valley).", "A null Seebeck coefficient at one doping is where the Fermi level would lie over 0.5 eV beyond the gap, which wasn't calculated.", "The remaining notes are on the crystal's structure and ground state.", "An estimate puts this formula's other structure higher. It rests on a stored DFT result in the DFT code's r²SCAN+rVV10, shifted by a fit to the scale of the DFT code's r²SCAN. Only the shift depends on a structure that a learned potential relaxed."]}, "run_times": {"this_property": ["r²SCAN+SOC single point with band energies, 4 runs (16 atoms, 36 k-points): from 8 s (bands at 6 k-points) to 40 s (bands at 16 k-points) on 16 vCPUs, summing to 1.8 min.", "Gaussian-process model of a hybrid's correction to the bands, 3 runs: 2 s each on 4 vCPUs (AMD EPYC), summing to 6 s.", "HSE06+SOC single point with band energies, 3 runs (16 atoms, 3×3×3 k-mesh, light settings): from 62 s (bands at 9 k-points) to 2.2 min (bands at 12 k-points) on 32 vCPUs, summing to 5.2 min.", "BoltzTraP2, band interpolation and Boltzmann transport (16 atoms, 16 bands, 61 irreducible k-points): 6 s on 4 vCPUs (AMD EPYC).", "BoltzTraP2, band interpolation and search for valleys (16 atoms, 16 bands, 61 irreducible k-points): 3 s on 4 vCPUs (AMD EPYC).", "Together these used 3.2 vCPU-hours."]}}